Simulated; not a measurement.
{"series": "Permittivity and gap: rock-salt MO with 2 Be for M in 16 formula units, with its cations in a quasi-random order, stress-free", "what_changes": "M", "about": "These values are gathered from the members' own records, and the series may have further members that aren't given here. A pair of members is compared in the methods that have both. The methods disagree on it if two put it in opposite orders, each by more than any stated margin, and it's otherwise too close to tell if one is within that margin. Signs are counted likewise. A percentage is null where the mean size is within the margin. Agreement between methods doesn't show that they're right.", "quantities": [{"quantity": "1000 over the mean static permittivity", "methods_and_checks": [{"for": ["Ca", "Sr", "Zn"], "about": "DFT in VASP at 0 K, in small ordered cells, from structures that the learned potential PET-MAD proposed. Each functional has its own relaxations. Of the checks against measurements that bear on such cells, r²SCAN+rVV10 passed 2 and missed 1, as the members' records say. It missed the check of changes with doping and alloying. A doped cell is one arrangement in one shape of cell, either of which can decide the sign of a change."}, {"for": ["Mg"], "about": "DFT in VASP at 0 K, in small ordered cells, from structures that the learned potential PET-MAD proposed. Each functional has its own relaxations. Of the checks against measurements that bear on such cells, r²SCAN+rVV10 passed 2 and missed 1, as the members' records say. It missed the check of changes with doping and alloying. A doped cell is one arrangement in one shape of cell, either of which can decide the sign of a change. Measured films of about Mg₁₃Be₃O₁₆ have a permittivity of 18 (Lee and others), nearly twice MgO's, which this method misses: r²SCAN+rVV10 gives about 9.6, against MgO's 9.5."}], "members": [{"member": "Ca", "r²SCAN+rVV10": 80.9, "PBEsol": 74.1, "LDA": 78.4}, {"member": "Mg", "note": "By formal charges, its ions' shifts give a polarisation in µC/cm² of 19.7 in r²SCAN+rVV10, 19.2 in PBEsol and 18.8 in the LDA.", "r²SCAN+rVV10": 103.1, "PBEsol": 96.7, "LDA": 101.5}, {"member": "Sr", "r²SCAN+rVV10": 71.1, "PBEsol": 63.7, "LDA": 68.1}, {"member": "Zn", "note": "Its own record lists a doubt."}]}, {"quantity": "the permittivity between fields of ±1 MV/cm along the most polarisable axis", "methods_and_checks": ["DFT in VASP at 0 K, in small ordered cells, from structures that the learned potential PET-MAD proposed. Each functional has its own relaxations. For such cells it has no check against measurements. A doped cell is one arrangement in one shape of cell, either of which can decide the sign of a change."], "members": [{"member": "Ca", "r²SCAN+rVV10": 12.6, "PBEsol": 13.9, "LDA": 13.1}, {"member": "Mg", "r²SCAN+rVV10": 10.2, "PBEsol": 10.9, "LDA": 10.4}, {"member": "Sr", "r²SCAN+rVV10": 14.6, "PBEsol": 16.5, "LDA": 15.3}, {"member": "Zn", "note": "The field switches it in every functional. Its own record lists a doubt."}]}, {"quantity": "the gap, in eV", "methods_and_checks": ["DFT in VASP at 0 K, in small ordered cells, from structures that the learned potential PET-MAD proposed. Each functional has its own relaxations, but for the hybrids and any G₀W₀, which are on the r²SCAN+rVV10 structures. Of the checks against measurements that bear on such cells, HSE06 passed 1 and missed none, as the members' records say. A doped cell is one arrangement in one shape of cell, either of which can decide the sign of a change."], "members": [{"member": "Ca", "r²SCAN+rVV10": 4.51, "PBEsol": 3.92, "LDA": 3.82, "HSE06": 5.71, "dielectric-dependent hybrid": 6.66}, {"member": "Mg", "r²SCAN+rVV10": 5.5, "PBEsol": 4.46, "LDA": 4.85, "HSE06": 6.44, "dielectric-dependent hybrid": 7.84}, {"member": "Sr", "r²SCAN+rVV10": 4.08, "PBEsol": 3.56, "LDA": 3.48, "HSE06": 5.12, "dielectric-dependent hybrid": 6.02}, {"member": "Zn", "note": "Its own record lists a doubt.", "r²SCAN+rVV10": 1.67, "PBEsol": 0.99, "LDA": 1.24, "HSE06": 2.89, "dielectric-dependent hybrid": 3.07}], "agreement": {"margin": 0.02, "all methods": {"on_each_member's_sign": {"agree": 4, "disagree": 0}, "on_each_pair's_order": {"agree": 6, "disagree": 0}}, "PBEsol against r²SCAN+rVV10": {"on_each_member's_sign": {"agree": 4, "disagree": 0}, "on_each_pair's_order": {"agree": 6, "disagree": 0}, "mean_difference": -0.708, "mean_absolute_difference_as_percent_of_the_mean_size": 18.0, "mean_absolute_difference_in_changes_between_members_as_percent_of_their_mean_size": 13.8}, "LDA against r²SCAN+rVV10": {"on_each_member's_sign": {"agree": 4, "disagree": 0}, "on_each_pair's_order": {"agree": 6, "disagree": 0}, "mean_difference": -0.593, "mean_absolute_difference_as_percent_of_the_mean_size": 15.0, "mean_absolute_difference_in_changes_between_members_as_percent_of_their_mean_size": 7.0}, "HSE06 against r²SCAN+rVV10": {"on_each_member's_sign": {"agree": 4, "disagree": 0}, "on_each_pair's_order": {"agree": 6, "disagree": 0}, "mean_difference": 1.1, "mean_absolute_difference_as_percent_of_the_mean_size": 27.9, "mean_absolute_difference_in_changes_between_members_as_percent_of_their_mean_size": 8.4}, "dielectric-dependent hybrid against r²SCAN+rVV10": {"on_each_member's_sign": {"agree": 4, "disagree": 0}, "on_each_pair's_order": {"agree": 6, "disagree": 0}, "mean_difference": 1.96, "mean_absolute_difference_as_percent_of_the_mean_size": 49.7, "mean_absolute_difference_in_changes_between_members_as_percent_of_their_mean_size": 25.4}}}]}